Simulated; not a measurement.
{"formula": "Fr2KGdI6", "space_group": "Fm-3m", "property": "band gap", "method": {"name": "HSE06, without phonons or spin–orbit coupling, but for the values that name the coupling", "program": "dft", "known_error": "In our tests on ten ionic halides to which it gave 4 to 6 eV, HSE06 was 1.1 to 2.6 eV narrower than the measured band gap."}, "notes": ["That is with the moments along c, and is only an estimate, since a magnet's band edges may be other states in the two methods.", "The remaining notes are on the crystal's structure and ground state.", "Nearly all the compounds of Fr from which the hull is built are copies of like elements' compounds, so a missing competing phase is likelier than usual.", "r²SCAN+rVV10 can choose the wrong magnetic order, or give one to a crystal that really has none."], "caution": "The crystal's structure or ground state is in some doubt; see the notes after the results.", "values": {"band_gap_eV": 4.12, "gap_type": "direct", "valence_top_at": "Γ", "conduction_bottom_at": "Γ", "least_direct_gap_eV": 4.12, "band_gap_with_spin_orbit_eV": 3.78}, "structure": {"cell": {"a": 12.576}, "sites": [["Fr", "8c", 0.25, 0.25, 0.25], ["K", "4a", 0, 0, 0], ["Gd", "4b", 0.5, 0.5, 0.5], ["I", "24e", 0.26, 0, 0]], "relaxed_in": "r²SCAN+rVV10", "starting_structure": "a guess, made by putting other elements into another crystal's structure, with its cell estimated from like compounds, by learned potentials and a fit to DFT's volumes"}, "ground_state": {"method": "r²SCAN+rVV10", "program": "dft", "energy_above_hull_meV_per_atom": 34, "band_gap_eV": 2.81, "band_gap_with_spin_orbit_eV": 2.46, "magnetic_order": "ferromagnetic", "kind_of_order_is_decided_in_this_method": false}, "notes_on_the_results": {"notes": ["Both edges belong to the majority spin.", "The gap with spin–orbit coupling is HSE06's, less the 0.34 eV that the coupling takes from the gap in r²SCAN+rVV10 on this structure.", "The remaining notes are on the crystal's structure and ground state.", "The magnetic order is undecided, since the lowest states are too close to rank with confidence. The spins lie 8.9 Å or more apart and hardly couple, so they would be paramagnetic at all but the lowest temperatures."]}, "run_times": {"this_property": ["HSE06 single point with band energies (10 atoms, 2×2×2 k-mesh, bands at 1 k-point, spin-polarised): 23 s on 32 vCPUs (AMD EPYC)."]}}